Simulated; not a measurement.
{"formula": "MgTiPdZn", "space_group": "F-43m", "property": "plasma frequency and Fermi velocity", "method": {"name": "r²SCAN", "program": "The DFT code and BoltzTraP2 26.3.1", "known_error": "In our tests on 28 metals, its plasma frequencies missed the measured ones by 13% in the median and were mostly too high, most of all in the magnets Fe and FeSn, at 1.7 and 2.6 times the measured."}, "notes": ["BoltzTraP2 interpolated the bands from 120 irreducible k-points. The sums over the Fermi surface are at 300 K, without spin–orbit coupling. The plasma frequency is Drude's, unscreened. All electrons are taken to have one mean free path λ, which isn't calculated. Correlations that make electrons heavier are left out."], "structure": {"cell": {"a": 6.304}, "sites": [["Mg", "4a", 0, 0, 0], ["Ti", "4b", 0.5, 0.5, 0.5], ["Pd", "4c", 0.25, 0.25, 0.25], ["Zn", "4d", 0.75, 0.75, 0.75]], "relaxed_in": "r²SCAN", "starting_structure": "a calculated one from the Open Quantum Materials Database"}, "values": {"plasma_frequency_eV": 3.51, "rms_fermi_velocity_1e5_m_per_s": 3.45, "resistivity_times_mean_free_path_1e-16_ohm_m2": 15.8}, "ground_state": {"method": "r²SCAN", "program": "dft", "energy_above_hull_meV_per_atom": 84, "magnetic_order": "none"}, "notes_on_the_results": {"notes": ["On their own k-mesh, these sums have 0.62 states per eV and atom at the Fermi level."]}, "run_times": {"this_property": ["r²SCAN single point with band energies, 3 runs (4 atoms, 9×9×9 k-mesh): from 6 s (bands at 56 k-points) to 16 s (bands at 320 k-points) on 4 vCPUs (AMD EPYC), summing to 30 s.", "BoltzTraP2, band interpolation and Boltzmann transport, 2 runs (4 atoms, 3 bands): 6 s (56 irreducible k-points) and 6 s (120 irreducible k-points) on 4 vCPUs (Intel Xeon).", "Together these used 2.8 vCPU-minutes."]}}